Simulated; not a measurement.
{"formula": "SnO2", "space_group": "P4_2/mnm", "property": "Raman spectrum", "method": {"name": "harmonic modes at Γ, from force constants, Born charges and Raman tensors by perturbation theory in r²SCAN, with Placzek's formula for a powder's areas at 532 nm and 300 K, off resonance", "program": "The DFT code, with our own scripts for the modes, their symmetries and their areas", "known_error": "In our tests on 40 insulators, half of 110 measured Raman lines were met within 1.4%, and nine in ten within 7%; the line of largest area was the one that is measured strongest in 8 of 10 crystals (whose spectra we took from memory), and no efficiency was set against a measured one."}, "notes": ["Strongest means of largest area. Widths aren't calculated, and a narrow line may stand taller.", "Only a few kinds of bond are examined in naming a mode's motion, so it may also stretch others.", "The values leave out spin–orbit coupling.", "The remaining notes are on the crystal's structure and ground state.", "The gap of an oxide of Zn, Cd, In or tetravalent Sn in r²SCAN is often half the real one."], "caution": "Some of these results are doubtful; see the notes after them.", "structure": {"cell": {"a": 4.76, "c": 3.201}, "sites": [["Sn", "2a", 0, 0, 0], ["O", "4f", 0.3059, 0.3059, 0]], "relaxed_in": "r²SCAN", "starting_structure": "a calculated one from the Materials Project"}, "values": {"lines_allowed_by_symmetry": 4, "strongest_line_cm-1": 624, "strongest_line_percent_of_area": 74, "strongest_line_efficiency_1e-9_per_cm_per_sr": 46, "total_efficiency_1e-9_per_cm_per_sr": 63, "lines": [{"frequency_cm-1": 119, "symmetry": "B1g", "area_percent_of_strongest": "<1", "kinetic_energy_and_motion": "O 100%"}, {"frequency_cm-1": 466, "symmetry": "Eg", "area_percent_of_strongest": 16, "kinetic_energy_and_motion": "O 100%; stretches Sn–O"}, {"frequency_cm-1": 624, "symmetry": "A1g", "area_percent_of_strongest": 100, "kinetic_energy_and_motion": "O 100%; stretches Sn–O"}, {"frequency_cm-1": 764, "symmetry": "B2g", "area_percent_of_strongest": 20, "kinetic_energy_and_motion": "O 100%; stretches Sn–O"}], "optical_modes_by_where_symmetry_allows_them": {"Raman": "A1g + B1g + B2g + Eg", "infrared": "A2u + 3Eu", "neither Raman nor infrared": "A2g + 2B1u"}, "mean_electronic_permittivity": 4.12}, "measured": ["The measured highest zone-centre phonon that isn't an LO mode is 781 cm⁻¹ (quoted by Casali et al., Journal of Physics: Condensed Matter, 2013).", "A measured frequency includes anharmonicity, which a harmonic one leaves out, and a mode that the measurement doesn't see can lie higher.", "Measured: electronic permittivity 3.9 (rutile).", "Measured: electronic permittivity 4 (rutile, directional average).", "Measured: electronic permittivity 4.05 (average over crystal directions)."], "ground_state": {"method": "r²SCAN", "program": "dft", "energy_above_hull_meV_per_atom": 0, "magnetic_order": "none"}, "notes_on_the_results": {"notes": ["In the vibration at 624 cm⁻¹, with the largest move of an atom taken as 0.1 Å, the first-order changes of length include −0.06 to +0.10 Å for Sn–O (2.06 to 2.07 Å long).", "With a least direct gap of only 1.77 eV in r²SCAN, the Raman strengths are rough, and in our test a gap of 1.2 eV gave ZnO the wrong strongest line. They grow fast as a gap narrows, so any error in the gap shows in them, and a laser of 2.33 eV that is near the real gap, or above it, gives other strengths, by resonance.", "A separate calculation of its harmonic spectrum, by frozen waves, found no imaginary mode at its own wavevectors.", "The remaining notes are on the crystal's structure and ground state.", "The crystal's relaxation began in space group Pnnm with 6 atoms in the primitive cell, and ended within 0.03 Å of the higher symmetry of space group P4_2/mnm."]}, "run_times": {"this_property": ["r²SCAN DFPT Γ-point phonons, permittivity and Born charges with their ground state (6 atoms, 192 k-points, further k-points of its own for the field's response): 42 s on 4 vCPUs (AMD EPYC).", "r²SCAN DFPT Raman tensors and χ⁽²⁾ with their ground state (6 atoms, 175 k-points, 768-point k-mesh for the density and further k-points of its own for the field's response): 47 s on 16 vCPUs (AMD EPYC).", "Together these used 15 vCPU-minutes."]}}